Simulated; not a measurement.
{"formula": "Ni2SiO4", "space_group": "Fd-3m", "property": "the elastic constants, and the bulk, shear and Young's moduli", "method": {"name": "small strains, starting from the crystal as relaxed in rVV10", "program": "VASP 6.6.1", "run_in": "rVV10", "as_run": ["VASP strained the relaxed crystal, in rVV10."], "in_general": "The cell is strained slightly along each independent direction, its atoms are relaxed, and the elastic constants are read from the stresses, in the ground state's own method and magnetic order. The moduli are Hill's means for a dense polycrystal at 0 K. They say how a perfect crystal gives at first, and nothing of when it yields or breaks. Our DFT code, VASP or ABINIT gives the forces and stresses, and our own scripts fit the constants to them. Outside our DFT code they also relax the atoms, and they correct VASP's stress for its cutoff."}, "notes": ["VASP strained the relaxed crystal, in rVV10."], "structure": {"origin_choice": 2, "cell": {"a": 8.157}, "sites": [["Ni", "16c", 0, 0, 0], ["Si", "8b", 0.375, 0.375, 0.375], ["O", "32e", 0.2563, 0.2563, 0.2563]], "relaxed_in": "rVV10", "starting_structure": "a measured one from the Crystallography Open Database"}, "values": {"bulk_modulus_in_GPa": 200, "shear_modulus_in_GPa": 88, "Young's_modulus_in_GPa": 230}, "notes_on_the_results": {"notes": ["Elastic constants in GPa (atoms relaxed under strains of about 1%, averaged over magnetic domains): C₁₁ = 325, C₁₂ = 138, C₄₄ = 84.2.", "A polycrystal, by Hill's mean: bulk modulus 200 GPa, shear modulus 87.9 GPa, Young's modulus 230 GPa, Poisson's ratio 0.31."]}, "run_times": {"this_calculation": ["The learned potential PET-OMat, finite-difference Hessian to precondition DFT's relaxation, 5 runs (28 atoms): 9 to 13 s each on 4 vCPUs (AMD EPYC), summing to 58 s.", "VASP, rVV10 relaxation in a fixed cell for the elastic constants, 5 runs (28 atoms, 64 k-points, spin-polarised): from 6.2 min (2 steps) to 17 min (3 steps) on 32 vCPUs (AMD EPYC), summing to 61 min.", "Together these used 32 vCPU-hours."]}}